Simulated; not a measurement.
{"formula": "SrSi", "space_group": "Cmcm", "property": "surface energy and work function", "of": {"face": "(0 0 1)", "termination": "half a plane of SrSi, with SrSi at 2.03 Å beneath it as cut"}, "method": {"name": "r²SCAN on a slab", "program": "dft", "known_error": "In our r²SCAN tests, work functions were 0.2 eV too low on average and up to 0.7 (37 faces of 16 crystals), and five elements' mean surface energies within 21% of measurement; compounds' are untested."}, "notes": ["The surface stress is rough: in our test on one face of a metal, it went from 0.8 to 1.9 N/m with the mesh and the thickness.", "The cut leaves half of one plane on each side, and a face that ends in a whole plane can have very different values.", "The cut breaks 18.3 Sr–Si (3.26 to 3.33 Å), 18.3 Sr–Sr (3.73 to 4.05 Å) and 3.7 Si–Si (2.49 Å) bonds per nm², for the two new faces together.", "The slab is bare and stoichiometric. A learned potential (PET-OMat) chose its cut and starting positions, from which r²SCAN relaxed it. A reconstruction may have been missed, and no other thickness was tried."], "caution": "Some of these results are doubtful; see the notes after them.", "structure": {"cell": {"a": 4.825, "b": 11.321, "c": 4.054}, "sites": [["Sr", "4c", 0, 0.1385, 0.25], ["Si", "4c", 0, 0.4363, 0.25]], "relaxed_in": "r²SCAN", "starting_structure": "a measured one from the Crystallography Open Database", "slab": {"atoms": 32, "thickness_A": 16.2, "surface_cell": {"a": 6.15, "b": 9.19, "gamma": 75.1}}}, "values": {"surface_energy_J_per_m2": 0.72, "work_function_eV": 2.79, "tensile_surface_stress_averaged_over_directions_N_per_m": 0.9, "outer_atoms_move_out_from_slab_middle_A": {"Sr": 0.05, "Si": -0.16}}, "ground_state": {"method": "r²SCAN", "program": "dft", "energy_above_hull_meV_per_atom": 0, "magnetic_order": "none"}, "notes_on_the_results": {"notes": ["Those differ slightly, which adds to the error of any difference between the runs, and can by itself fail a check.", "Another cut of this face gives 0.6 J/m²."]}, "run_times": {"this_property": ["The learned potential PET-OMat, first guess at the structure, which DFT may not use (4 atoms): 8 s on 4 vCPUs (Intel Xeon).", "The learned potential PET-OMat, screening and relaxations of candidate slabs, 3 runs (at most 112 atoms): from 34 s (1 face) to 56 s (12 faces) on 16 vCPUs (AMD EPYC), summing to 2.1 min.", "r²SCAN relaxation in a fixed cell, 4 runs (cell with vacuum, 4 steps): from 13 s (12 atoms, 72 k-points) to 59 s (32 atoms, 24 k-points) on 16 vCPUs (AMD EPYC), summing to 1.7 min.", "r²SCAN single point, 4 runs: from 12 s (12 atoms, 168 k-points, cell with vacuum) to 60 s (32 atoms, 54 k-points, cell with vacuum) on 16 vCPUs (AMD EPYC), summing to 1.7 min.", "r²SCAN single point, 3 runs (4 atoms): from 21 s (2,304 k-points) to 29 s (1,890 k-points) on 4 vCPUs (AMD EPYC), summing to 73 s.", "r²SCAN single point (16 atoms, 126 k-points, cell with vacuum): 21 s on 16 vCPUs (AMD EPYC).", "Together these used 98 vCPU-minutes.", "These runs were for 4 cuts of its faces together."]}}